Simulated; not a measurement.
{"formula": "ScNi", "space_group": "Cmcm", "property": "orbital make-up of the electronic states", "method": {"name": "r²SCAN, with Löwdin's projections of the states", "program": "our DFT code", "known_error": "In our tests on 61 crystals, our DFT code and VASP agreed within 0.05 eV on a centre and 1 point on a share nine times in ten, but another choice of orbitals often changes a share by 10 to 60% of itself, and typically moves a centre by 0.1 eV, or by 0.3 for an early metal's d and 0.7 for a metal's p."}, "notes": ["Our DFT code projects the states on free atoms' orbitals, made orthogonal by Löwdin's method, and our own script averages over energy, so counts and shares are approximate.", "A shell's centre is the mean energy of the middle 80% of its filled states, over all its element's atoms, and its marks are the means around their 10% and 90% points. Its count includes its share of the bonds, so a formally empty shell has one too.", "Energies are from the Fermi level, and states are counted down to −12 eV, or −17 for Sc 3d. A shell may have gaps between its marks, so its centre is a mean and needn't be a level. Weight in a distant band can pull a mark far out, and the centre too.", "Densities of states are of both spins, and are converged to about 5%, except beside narrow peaks and in dips. Those at the Fermi level are averaged over about 0.1 eV, so beside a steep edge they take in its tail.", "The rest of the states lies in shells that aren't named, such as most elements' outer s, or in no orbital, as between the atoms. Most metals' empty p shells aren't projected on, so their neighbours' counts and shares take in part of that weight.", "The d shell of Sc is wide enough to take in part of the neighbours' states, so its weight in the filled states and at the Fermi level can be too high."], "structure": {"cell": {"a": 3.351, "b": 9.387, "c": 4.148}, "sites": [["Sc", "4c", 0, 0.1399, 0.25], ["Ni", "4c", 0, 0.424, 0.25]], "relaxed_in": "r²SCAN", "starting_structure": "a calculated one from the Alexandria database"}, "values": {"filled_shells": {"Sc 3d": {"electrons_per_atom": 1.9, "centre_eV": -1.94, "lower_mark_eV": -3.5, "upper_mark_eV": -0.2}, "Ni 3d": {"electrons_per_atom": 8.9, "centre_eV": -1.98, "lower_mark_eV": -2.9, "upper_mark_eV": -1.1}}, "states_at_the_fermi_level_per_eV_per_atom": 0.72, "mean_states_per_eV_per_atom_in_ranges_from_the_fermi_level": {"−1.5 to 0 eV": 1.37, "−0.3 to 0 eV": 0.77, "0 to 0.3 eV": 0.64, "0 to 1.5 eV": 0.82}, "shares_at_the_fermi_level_percent": {"Sc 3d": 52, "Ni 3d": 22, "the rest": 26}, "states_at_the_fermi_level_per_eV_per_atom_of_its_element": {"Sc 3d": 0.76, "Ni 3d": 0.32}}, "ground_state": {"method": "r²SCAN", "program": "our DFT code", "energy_above_hull_meV_per_atom": 27, "magnetic_order": "none"}, "notes_on_the_results": {"notes": ["Within 1.5 eV of the Fermi level the density of states, per eV and atom and averaged over about 0.1 eV, is highest (3.94) at −1.30 eV. It stays above half of that from −1.58 to −1.12 eV, which reaches beyond those 1.5 eV. Within 1.5 eV of the Fermi level it is lowest (0.28) at −0.80 eV.", "The remaining notes are on the crystal's structure and ground state.", "The crystal lies 27 meV per atom above another structure of this formula, a measured one (COD 1523178) in space group Pm-3m."]}, "run_times": {"this_property": ["Our DFT code, r²SCAN single point with density of states (4 atoms, 1,089 k-points, 7,056-point k-mesh for the density of states): 21 s on 16 vCPUs (Intel Xeon)."]}}